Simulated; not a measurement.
{"formula": "Ca2Au4InAl3", "space_group": "P-4m2", "property": "electric field gradients and quadrupole couplings", "method": {"name": "r²SCAN", "program": "dft", "known_error": "These runs use's own PAW data, which differ from the ground state's."}, "notes": ["The gradients are for atoms at rest. Vzz is the tensor's principal value of largest size. A coupling is the size of eQVzz/h, for the isotope's tabulated quadrupole moment Q (Stone, IAEA, INDC(NDS)-0833, 2021). A site's number counts its element's sites in the structure's order.", "Spin–orbit coupling is left out, which can move the gradients at and beside Au and In. In our tests it moved some heavy elements' by next to nothing, and Bi's in Bi₂Se₃ by over half.", "At Ca, In, Al1 and Al2, a coarser mesh of k-points may change the gradient by up to a quarter, or by 0.04 × 10²¹ V/m² where it is small."], "caution": "Some of these results are doubtful; see the notes after them.", "values": {"sites": {"Ca": {"Vzz_1e21_V_per_m2": 1.05, "asymmetry": 0.14, "isotope": "43Ca", "quadrupole_coupling_size_MHz": 1.03, "highest_NQR_line_MHz": 0.221}, "Au1": {"Vzz_1e21_V_per_m2": 4.35, "asymmetry": 0.0, "Vzz_axis": "along c", "isotope": "197Au", "quadrupole_coupling_size_MHz": 57.5, "highest_NQR_line_MHz": 28.8}, "Au2": {"Vzz_1e21_V_per_m2": 3.8, "asymmetry": 0.0, "Vzz_axis": "along c", "isotope": "197Au", "quadrupole_coupling_size_MHz": 50.3, "highest_NQR_line_MHz": 25.1}, "Au3": {"Vzz_1e21_V_per_m2": -3.42, "asymmetry": 0.13, "Vzz_axis": "along c (towards a neighbouring Al)", "isotope": "197Au", "quadrupole_coupling_size_MHz": 45.2, "highest_NQR_line_MHz": 22.7}, "In": {"Vzz_1e21_V_per_m2": -2.64, "asymmetry": 0.0, "isotope": "115In", "quadrupole_coupling_size_MHz": 49.2, "highest_NQR_line_MHz": 8.21}, "Al1": {"Vzz_1e21_V_per_m2": -0.71, "asymmetry": 0.0, "isotope": "27Al", "quadrupole_coupling_size_MHz": 2.51, "highest_NQR_line_MHz": 0.754}, "Al2": {"Vzz_1e21_V_per_m2": -0.7, "asymmetry": 0.0, "isotope": "27Al", "quadrupole_coupling_size_MHz": 2.49, "highest_NQR_line_MHz": 0.746}}}, "structure": {"cell": {"a": 4.413, "c": 10.783}, "sites": [["Ca", "2g", 0, 0.5, 0.2434], ["Au", "1a", 0, 0, 0], ["Au", "1b", 0.5, 0.5, 0], ["Au", "2g", 0, 0.5, 0.6481], ["In", "1c", 0.5, 0.5, 0.5], ["Al", "1d", 0, 0, 0.5], ["Al", "2g", 0, 0.5, 0.8786]], "relaxed_in": "r²SCAN", "starting_structure": "a calculated one from the Alexandria database"}, "ground_state": {"method": "r²SCAN", "program": "dft", "energy_above_hull_meV_per_atom": 24, "magnetic_order": "none"}, "notes_on_the_results": {"notes": ["At Au1, a coarser mesh of k-points changes the gradient by 6%.", "At Au2, a coarser mesh of k-points changes the gradient by 7%.", "By Löwdin's projections in the DFT code, Au1's d orbitals hold 9.62 electrons, and dxy + dx²−y² − (dxz + dyz)/2 − dz² is −0.01, with z along the axis of Vzz; Au2's d orbitals hold 9.61 electrons, and dxy + dx²−y² − (dxz + dyz)/2 − dz² is −0.01, with z along the axis of Vzz; Au3's d orbitals hold 9.60 electrons, and dxy + dx²−y² − (dxz + dyz)/2 − dz² is +0.02, with z along the axis of Vzz. These counts move charge from anions to cations, so they compare only between sites with like neighbours, and to about 0.03 electron. A positive imbalance makes Vzz more positive, but uneven p orbitals, which aren't counted, often outweigh it.", "The gradient at Au1, Au2 and Au3 is less sure than the known error says. Those of linear gold(I) were 11 to 38% too small, and those of square-planar gold(III) up to 1.9 mm/s off, most of all where the measured one is near zero."]}, "run_times": {"this_property": ["r²SCAN single point with electric field gradients (10 atoms, 1,960 k-points): 2.0 min on 4 vCPUs (Intel Xeon).", "r²SCAN single point with electric field gradients on a coarser k-mesh as a check (10 atoms, 864 k-points): 58 s on 4 vCPUs (Intel Xeon).", "r²SCAN single point (10 atoms, 432 k-points): 53 s on 4 vCPUs (Intel Xeon).", "Together these used 15 vCPU-minutes."]}}